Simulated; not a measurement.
{"formula": "SrPH", "space_group": "P2_1/m", "property": "orbital make-up of the electronic states", "method": {"name": "r²SCAN, with Löwdin's projections of the states", "program": "our DFT code", "known_error": "In our tests on 61 crystals, our DFT code and VASP agreed within 0.05 eV on a centre and 1 point on a share nine times in ten, but another choice of orbitals often changes a share by 10 to 60% of itself, and typically moves a centre by 0.1 eV, or by 0.3 for an early metal's d and 0.7 for a metal's p."}, "notes": ["Our DFT code projects the states on free atoms' orbitals, made orthogonal by Löwdin's method, and our own script averages over energy, so counts and shares are approximate.", "A shell's centre is the mean energy of the middle 80% of its filled states, over all its element's atoms, and its marks are the means around their 10% and 90% points. Its count includes its share of the bonds, so a formally empty shell has one too.", "Energies are from the valence-band top, and states are counted down to −12 eV, or −17 for P 3p. A shell may have gaps between its marks, so its centre is a mean and needn't be a level. Weight in a distant band can pull a mark far out, and the centre too.", "The shares of the highest filled and the lowest empty state are means over any states that are degenerate with them. Those within 0.3 eV can differ, since a flatter band nearby can outweigh that state.", "The rest of the states lies in shells that aren't named, such as most elements' outer s, or in no orbital, as between the atoms. Most metals' empty p shells aren't projected on, so their neighbours' counts and shares take in part of that weight.", "The empty d shell of Sr is projected on for the shares, and not for the counts.", "The d shell of Sr is wide enough to take in part of the neighbours' states, so its weight in the filled states can be too high."], "values": {"filled_shells": {"P 3p": {"electrons_per_atom": 4.5, "centre_eV": -1.88, "lower_mark_eV": -4.6, "upper_mark_eV": -0.9}, "H 1s": {"electrons_per_atom": 1.0, "centre_eV": -7.5, "lower_mark_eV": -10.6, "upper_mark_eV": -4.2}}, "shares_within_0.3_eV_of_the_valence_band_top_percent": {"P 3p": 91, "Sr 4d": 7, "the rest": 2}, "shares_within_0.3_eV_of_the_conduction_band_bottom_percent": {"Sr 4d": 77, "P 3p": 15, "H 1s": 4, "the rest": 4}, "shares_of_the_highest_filled_state_percent": {"P 3p": 98, "the rest": 2}, "shares_of_the_lowest_empty_state_percent": {"Sr 4d": 81, "P 3p": 12, "H 1s": 3, "the rest": 3}}, "structure": {"cell": {"a": 4.287, "b": 4.669, "c": 6.334, "beta": 97.01}, "sites": [["Sr", "2e", 0.2491, 0.25, 0.2489], ["P", "2e", 0.2579, 0.25, 0.7551], ["H", "2e", 0.9689, 0.25, 0.6131]], "relaxed_in": "r²SCAN", "starting_structure": "a calculated one from the Alexandria database"}, "ground_state": {"method": "r²SCAN", "program": "our DFT code", "energy_above_hull_meV_per_atom": 0, "magnetic_order": "none"}, "notes_on_the_results": {"notes": ["The remaining notes are on the crystal's structure and ground state.", "At its size, the gap in r²SCAN is typically 20 to 40% too narrow, by our tests, and can be under half the real one."]}, "run_times": {"this_property": ["Our DFT code, r²SCAN single point with density of states, 2 runs (6 atoms, 144 k-points, 1,404-point k-mesh for the density of states): 9 to 17 s each on 16 vCPUs (Intel Xeon).", "Of these, the runs added for the analysis of the shells (methods run: r²SCAN) used 2.4 vCPU-minutes.", "Of these, the runs added for the analysis of the band edges (methods run: r²SCAN) used 4.5 vCPU-minutes.", "A calculation may also rest on runs that weren't added for it."]}}